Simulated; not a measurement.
{"formula": "C12H16AgBF4N4O2", "space_group": "P-4", "property": "orbital make-up of the electronic states", "method": {"name": "r²SCAN+rVV10, with Löwdin's projections of the states", "program": "our DFT code", "known_error": "In our tests on 61 crystals, our DFT code and VASP agreed within 0.05 eV on a centre and 1 point on a share nine times in ten, but another choice of orbitals often changes a share by 10 to 60% of itself, and typically moves a centre by 0.1 eV, or by 0.3 for an early metal's d and 0.7 for a metal's p."}, "notes": ["Our DFT code projects the states on free atoms' orbitals, made orthogonal by Löwdin's method, and our own script averages over energy, so counts and shares are approximate.", "A shell's centre is the mean energy of the middle 80% of its filled states, over all its element's atoms, and its marks are the means around their 10% and 90% points. Its count includes its share of the bonds, so a formally empty shell has one too.", "What a shell has below the lowest energy that is counted, as in the 2s bands of N, O and F, is left out, so its count can be short.", "Energies are from the valence-band top, and states are counted down to −12 eV. A shell may have gaps between its marks, so its centre is a mean and needn't be a level. Weight in a distant band can pull a mark far out, and the centre too.", "The shares of the highest filled and the lowest empty state are means over any states that are degenerate with them. Those within 0.3 eV can differ, since a flatter band nearby can outweigh that state.", "The rest of the states lies in shells that aren't named, such as most elements' outer s, or in no orbital, as between the atoms. Most metals' empty p shells aren't projected on, so their neighbours' counts and shares take in part of that weight.", "The remaining notes are on the crystal's structure and ground state.", "r²SCAN+rVV10 puts Cu's and Ag's filled d levels too high, so such a compound's gap is typically 0.6 to 1.1 eV too narrow, and can close."], "values": {"filled_shells": {"Ag 4d": {"electrons_per_atom": 9.8, "centre_eV": -1.03, "lower_mark_eV": -4.1, "upper_mark_eV": -0.1}, "B 2p": {"electrons_per_atom": 0.8, "centre_eV": -6.08, "lower_mark_eV": -6.4, "upper_mark_eV": -5.1}, "C 2p": {"electrons_per_atom": 2.7, "centre_eV": -4.98, "lower_mark_eV": -8.5, "upper_mark_eV": -2.2}, "O 2p": {"electrons_per_atom": 4.6, "centre_eV": -3.36, "lower_mark_eV": -8.7, "upper_mark_eV": -0.1}, "N 2p": {"electrons_per_atom": 3.6, "centre_eV": -3.54, "lower_mark_eV": -5.6, "upper_mark_eV": -1.8}, "H 1s": {"electrons_per_atom": 0.7, "centre_eV": -5.09, "lower_mark_eV": -9.8, "upper_mark_eV": -1.5}, "F 2p": {"electrons_per_atom": 5.6, "centre_eV": -3.84, "lower_mark_eV": -6.7, "upper_mark_eV": -2.2}}, "shares_within_0.3_eV_of_the_valence_band_top_percent": {"Ag 4d": 39, "O 2p": 33, "H 1s": 10, "C 2p": 6, "N 2p": 6, "the rest": 6}, "shares_within_0.3_eV_of_the_conduction_band_bottom_percent": {"C 2p": 43, "N 2p": 30, "H 1s": 11, "Ag 4d": 1, "the rest": 15}, "shares_of_the_highest_filled_state_percent": {"Ag 4d": 38, "O 2p": 33, "H 1s": 9, "N 2p": 7, "C 2p": 6, "the rest": 7}, "shares_of_the_lowest_empty_state_percent": {"C 2p": 38, "N 2p": 26, "H 1s": 17, "Ag 4d": 1, "O 2p": 1, "the rest": 17}}, "structure": {"cell": {"a": 8.59, "c": 5.483}, "sites": [["Ag", "1a", 0, 0, 0], ["B", "1c", 0.5, 0.5, 0], ["C", "4h", 0.0979, 0.4077, 0.2218], ["C", "4h", 0.156, 0.2407, 0.5767], ["C", "4h", 0.2219, 0.3311, 0.3795], ["O", "2g", 0, 0.5, 0.3713], ["N", "4h", 0.1022, 0.1702, 0.7341], ["H", "4h", 0.0283, 0.3199, 0.1266], ["H", "4h", 0.1576, 0.4794, 0.0858], ["H", "4h", 0.2985, 0.4187, 0.4598], ["H", "4h", 0.2938, 0.2546, 0.2664], ["F", "4h", 0.3936, 0.4198, 0.8524]], "relaxed_in": "r²SCAN+rVV10", "starting_structure": "a measured one from the Crystallography Open Database"}, "ground_state": {"method": "r²SCAN+rVV10", "program": "our DFT code", "energy_above_hull_meV_per_atom": 291, "magnetic_order": "none"}, "notes_on_the_results": {"notes": ["The remaining notes are on the crystal's structure and ground state.", "Its volume ends 12% smaller than in the measured structure from which it began. The calculation leaves out thermal and zero-point expansion."]}, "run_times": {"this_property": ["Our DFT code, r²SCAN+rVV10 single point with density of states (40 atoms, 45 k-points, 490-point k-mesh for the density of states): 49 s on 16 vCPUs (AMD EPYC)."]}}